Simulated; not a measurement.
{"formula": "LaYCuZn", "space_group": "F-43m", "property": "Bader charges", "method": {"name": "r²SCAN, with Bader's analysis of the density", "program": "our DFT code", "known_error": "In our tests on over 100 crystals, our DFT code's and VASP's mean charges of an element differed by 0.01 e in the median, and by about 0.3 e at most, in perchlorates, where our DFT code's match a calculation with all the electrons."}, "notes": ["A Bader charge is not an oxidation state: in a salt it's usually smaller, and in an alloy it also counts how the atoms share the space.", "Our own script averages the atoms' charges, and gives any maximum of the density on a bond between two like atoms of a non-metal or metalloid to those atoms.", "Electrons between the atoms, as in an electride, count as an atom's unless the density has a maximum there."], "values": {"mean_charges_e": {"La": 1.17, "Y": 1.48, "Cu": -1.34, "Zn": -1.31}, "mean_basin_volumes_Å3": {"La": 24.0, "Y": 18.2, "Cu": 25.8, "Zn": 26.7}}, "structure": {"cell": {"a": 7.235}, "sites": [["La", "4a", 0, 0, 0], ["Y", "4b", 0.5, 0.5, 0.5], ["Cu", "4c", 0.25, 0.25, 0.25], ["Zn", "4d", 0.75, 0.75, 0.75]], "relaxed_in": "r²SCAN", "starting_structure": "a calculated one from the Alexandria database"}, "ground_state": {"method": "r²SCAN", "program": "our DFT code", "energy_above_hull_meV_per_atom": 59, "magnetic_order": "none"}, "run_times": {"this_property": ["Our DFT code, r²SCAN single point with Bader charges (4 atoms, 13×13×13 k-mesh): 17 s on 4 vCPUs (Intel Xeon)."]}}